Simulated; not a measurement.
{"formula": "NaBC4N4", "space_group": "Fd-3m", "property": "band gap", "method": {"name": "HSE06, without phonons or spin–orbit coupling, but for the values that name the coupling", "program": "dft"}, "structure": {"origin_choice": 2, "cell": {"a": 11.789}, "sites": [["Na", "8a", 0.125, 0.125, 0.125], ["B", "8b", 0.375, 0.375, 0.375], ["C", "32e", 0.2974, 0.2974, 0.2974], ["N", "32e", 0.241, 0.241, 0.241]], "relaxed_in": "r²SCAN", "starting_structure": "a measured one from the Crystallography Open Database"}, "values": {"band_gap_eV": 8.21, "gap_type": "direct", "valence_top_at": "Γ", "conduction_bottom_at": "Γ", "least_direct_gap_eV": 8.21, "band_gap_with_spin_orbit_eV": 8.2}, "ground_state": {"method": "r²SCAN", "program": "dft", "energy_above_hull_meV_per_atom": 437, "band_gap_eV": 7.06, "magnetic_order": "none"}, "notes_on_the_results": {"notes": ["The valence bands are as high at L, to within 0.01 eV.", "The gap with spin–orbit coupling is HSE06's, less the 0.01 eV that the coupling takes from the gap in r²SCAN on this structure."], "on_the_method": {"known_error": "In our tests on 19 crystals other than halides to which it gave over 6 eV, HSE06 missed the measured gap, mostly an edge of absorption, by 0.65 eV on average, and was usually too narrow."}}, "run_times": {"this_property": ["HSE06 single point with band energies (20 atoms, 16 k-points, bands at 2 k-points): 10 s on 16 vCPUs (AMD EPYC).", "r²SCAN+SOC single point with band energies (20 atoms, 3×3×3 k-mesh, with a search for the band edges over many further k-points): 8 s on 16 vCPUs (AMD EPYC).", "Together these used 4.8 vCPU-minutes.", "Of these, the runs added for a study of the band edges with spin–orbit coupling (methods run: r²SCAN+SOC) used 2.1 vCPU-minutes.", "A calculation may also rest on runs that weren't added for it."]}}